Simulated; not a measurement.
{"material": "amorphous Ta₇₁Hf₁₇Zr₁₂ oxide", "nominal_atomic_percent": {"Hf": 5.07, "O": 70.19, "Ta": 21.16, "Zr": 3.58}, "how_its_cells_were_made": "The learned potential PET-MAD-S 1.6 cooled 6 melts of about 100 atoms (starting temperature 4300 to 4500 K) at 95 to 99 K/ps, with its pressure corrected to DFT's, to 45% of their starting temperature, and then to 300 K in a few ps. VASP, in r²SCAN+rVV10 without spin, then relaxed each glass's atoms and volume at 0 K. Springs kept the hot anions from pairing. So fast a quench leaves more disorder than a real glass has, and the composition may really crystallise or unmix.", "cells": 6, "density": {"method": "The volume that VASP's r²SCAN+rVV10 gave after the learned potential's quench.", "known_error": "It was 4% from the measured density (root mean square) in 45 oxide glasses and dense films.", "g_per_cm3": 7.66}, "thermal_conductivity": {"method": "Calculated by the harmonic theory of Allen and Feldman, in r²SCAN+rVV10 without spin, by our plane-wave PAW DFT code. That relaxed each cell's atoms again at its volume, to 0.003 eV/Å, and found its force constants by perturbation theory, at 500 eV and Γ. They were interpolated to 4×4×4 wavevectors, with the long-ranged forces of the Born charges. A mode's diffusivity sums its couplings to the others by the heat flux, and we gave that sum's delta function a Gaussian's standard deviation of 1.1 to 1.2 meV, which is four spacings of the lower half of the modes. The modes have Bose–Einstein statistics, and the structure is frozen at every temperature. Anharmonicity, the long free paths of sound waves, any electrons' heat and a film's interfaces are left out.", "known_error": "It usually reads low, and it failed its check on films. For about 55 bulk oxide glasses at room temperature, it gave a median 0.8 of the measured value, and 0.65 to 1.1 for eight in ten. About a quarter of those were measured as diffusivities, which we multiplied by our own heat capacities. For 19 oxide and nitride films the median was 0.8 too, but that range was 0.5 to 1.6, and it predicted the changes between one laboratory's films no better than assuming none. In–Zn and In–Ga–Zn oxides read 0.45 to 0.75, and no oxide of Hf or Zr could be checked. Other temperatures are nearly unchecked, and the cold values can be much lower still, as Si₃N₄'s was at 100 K.", "numerical_tests": "In tests on three to fourteen oxide cells each, other k-points, a higher cutoff or HSE06 moved the value at 300 K by under 2%. Twice the atoms moved Al₂O₃'s by 2%, and SiO₂'s by −1 ± 8%. VASP's force constants, with our own sum, agreed within 3% in two cells.", "cautions": ["Some of these results are doubtful; see the notes after them."], "at_300_k_w_per_m_k": 0.718, "its_standard_error_over_the_cells": 0.02, "by_cell_at_300_k_w_per_m_k": {"1": 0.662, "2": 0.741, "3": 0.721, "4": 0.686, "5": 0.726, "6": 0.774}, "thermal_diffusivity_at_300_k_mm2_per_s": 0.313, "by_temperature_w_per_m_k": {"100 K": 0.368, "150 K": 0.498, "200 K": 0.594, "250 K": 0.665, "300 K": 0.718, "400 K": 0.788, "500 K": 0.828, "600 K": 0.853}, "notes_on_the_results": {"cautions": ["In cell 6, some interpolated modes away from Γ are imaginary, and are left out."]}}, "minimum_thermal_conductivity": {"method": "Cahill and Pohl's formula, for comparison, with the speeds of sound from Voigt's averages of VASP's r²SCAN+rVV10 elastic constants. For those a learned potential proposed how the ions follow a strain.", "known_error": "For about 75 oxides and nitrides, the value at 300 K was a median 1.0 times the measured one, and 0.7 to 1.6 for eight in ten. Such cells' Young's moduli average about a fifth under the measured ones, so the speeds are probably a tenth low.", "longitudinal_and_transverse_speeds_km_per_s": [4.21, 2.26], "at_300_k_w_per_m_k": 0.8, "at_high_temperature_w_per_m_k": 0.86}, "thermodynamics": {"method": "Our harmonic sums over the same r²SCAN+rVV10 modes of our DFT code, at constant volume.", "known_error": "They weren't checked against measurements. They leave out anharmonicity, expansion, the glass transition and the configurational entropy.", "heat_capacity_j_per_g_k": {"100 K": 0.128, "150 K": 0.189, "200 K": 0.237, "250 K": 0.273, "300 K": 0.3, "400 K": 0.335, "500 K": 0.356, "600 K": 0.369}, "vibrational_entropy_at_300_k_j_per_k_and_mole_of_atoms": 20.2, "zero_point_energy_mev_per_atom": 70.9}, "vibrations": {"method": "Our sums over the same harmonic r²SCAN+rVV10 modes and Allen–Feldman diffusivities of our DFT code, with the cells pooled. A participation ratio is 1 where all atoms share a mode's energy equally.", "known_error": "They weren't checked against measurements. In four cells of various glasses, VASP's wavenumbers agreed within about 5 cm⁻¹ (root mean square). So small a cell describes the lowest band poorly, and overstates a localised mode's participation ratio.", "columns": ["per cent of the modes", "their mean diffusivity in mm²/s", "per cent of the conductivity at 300 K", "their mean participation ratio at Γ", "per cent of the infrared intensity at Γ, by the Born charges of every cell"], "by_wavenumber_per_cm": {"0 to 100": [10.5, 0.502, 22.4, 0.25, 0.8], "100 to 200": [18.1, 0.35, 26.2, 0.34, 4.3], "200 to 300": [16.2, 0.27, 16.8, 0.37, 12.7], "300 to 400": [13.6, 0.272, 12.7, 0.35, 16.8], "400 to 500": [12.3, 0.222, 8.2, 0.27, 15.6], "500 to 600": [8.6, 0.232, 5.0, 0.2, 16.0], "600 to 700": [8.4, 0.253, 4.3, 0.22, 18.4], "700 to 800": [4.4, 0.292, 2.1, 0.21, 9.4], "800 to 900": [4.5, 0.314, 1.8, 0.22, 3.9], "900 to 1000": [3.2, 0.144, 0.5, 0.12, 2.0], "1000 to 1100": [0.2, 0.005, 0.0, 0.05, 0.0]}}, "dielectric_response": {"method": "Perturbation theory in r²SCAN+rVV10 by our DFT code, on a shifted 2×2×2 mesh, with the ions' part from the harmonic modes at Γ. One soft mode can dominate that part in a cell, so these are medians over every cell.", "known_error": "These weren't themselves checked against measurements. In 356 oxide cells both constants were a median 2% above those of a method in VASP, whose static constant erred by about 25% against measured oxides. That one was 1.6 to 1.8 times too high for five of nine films with much La or Zr, and only 0.4 to 0.6 of the four highest measured constants, those of Nb₂O₅, SrTa₂O₆, LaLuO₃ and a bismuth borate.", "electronic_dielectric_constant": 4.36, "static_dielectric_constant": 20.3, "mean_born_charges_e": {"Hf": 5.18, "O": -2.49, "Ta": 6.1, "Zr": 5.51}}, "run_times": ["r²SCAN+rVV10 relaxation, perturbation theory with a field and Allen–Feldman sums in our DFT code, 6 runs (97 to 104 atoms): 541 to 679 s each on 16 vCPUs (AMD EPYC)."]}